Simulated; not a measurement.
{"material": "amorphous HfSiO₄ on InAs", "family": "amorphous insulators on silicon, germanium and other cubic channels", "design": {"channel": "InAs", "host": "Si", "guest": "Hf", "share": 0.5, "nitrogen": 0}, "what": "one periodic stack of amorphous HfSiO₄ and InAs(001), with two interfaces", "formula": "Hf27In48As40O120Si27", "method": "A stack is periodic, with two abrupt interfaces on InAs(001), and has no native oxide, interlayer, hydrogen or fixed charge. Both of the channel's faces end in In. The insulator has just enough extra anions to take the electrons of the faces' cut bonds. The insulator was melted and quenched between the faces by the learned potential PET-MAD, with every mass set to 25 u, under restraints that keep the channel whole, its back bonds free of anions, the anions apart and the film unpolarised. Then r²SCAN relaxed it for up to about eight steps at one k-point, with the channel's inner planes held, and lined up the two sides by the potentials at their atoms. The insulator's edges are medians over 6 cells of the glass alone, which PET-MAD quenched and r²SCAN relaxed. They are from PBE0 with 1/ε∞ of exact exchange, in one snapshot of PET-MAD's zero-point and 300 K vibrations. The channel's edges are HSE06's at r²SCAN's lattice, with the valence edge raised as spin–orbit coupling raises r²SCAN's. The code is our DFT code, but for the channel's lattice and spin–orbit shift and the glass's ε∞, which are VASP's.", "check_against_measurements": {"summary": "This method failed its check, against internal photoemission from one group on 12 channels and photoemission from seven groups on silicon. Between channels, a change in the insulator's conduction edge over the channel's valence edge was 0.68 eV off (root mean square), where 0.5 was allowed and predicting no change gives 0.70. A change of insulator was 0.69 eV off for electrons, against 0.64, and 0.87 for holes, against 0.92. Without silica, both were about twice as far off as predicting no change. Against internal photoemission, the conduction edges of insulators other than silica lay 0.5 eV too low on silicon, on average, and 0.5 eV too high on germanium. Barriers for holes were 0.7 eV too high on average, and Al₂O₃'s and HfO₂'s on silicon 0.9 to 2.3 eV too high. Nine of the alloy channels weren't compared, SiGe among them. The channel's gap, which the barrier for electrons subtracts, is unchecked, as are the density, the permittivity and the bonds.", "properties": {}}, "caveats": ["The potential feels no long-range field, and it sets where the ions near the interface end up, and so the interface's dipole. Melting eight pairs again in r²SCAN moved their mean barriers by up to 0.7 eV, and the standard errors leave that out.", "A stack has a gap if r²SCAN gives it over 0.3 eV at its one k-point. The others are averaged in, and the mean is unsound if they are the majority.", "By our own rule, a cell is partly crystallised if its cations' strongest Bragg peak is over half a perfect crystal's. Glassy ones have 0.15 to 0.4 of it, and some lie between.", "The hybrid's gaps of these glasses can miss those of real films by about 2 eV either way. Silica's is 9.9 eV against a measured 8.9 (Afanas'ev and Stesmans, 2000)."], "this_stack": {"electron_barrier_ev": 4.07, "hole_barrier_ev": 3.254, "r2scan_gap_at_one_k_point_ev": 1.278}, "mean_of_all_stacks": {"electron_barrier_ev": 4.222, "hole_barrier_ev": 3.103, "percent_with_a_gap": 100.0}, "partly_crystallised": false, "strongest_bragg_peak_of_the_cations": 0.178, "mean_atom_of_the_channel_faces": {"bonds_to_insulator_anions": 2.5, "bonds_to_insulator_cations": 0.125, "bonds_along_the_face": 0.0, "share_with_under_four_bonds": 0.0}, "largest_force_left_ev_angstrom": 0.077, "quench_ps": 13.8, "structure_from_learned_potential": {"lattice_angstrom": [[12.219, 0.0, 0.0], [0.0, 12.219, 0.0], [0.0, 0.0, 34.565]], "sites_fractional": [["In", 0.9785, 0.9733, 0.4445], ["In", 0.2654, 0.255, 0.4399], ["In", 0.0025, 0.501, 0.4456], ["In", 0.2348, 0.7236, 0.4397], ["In", 0.5491, 0.0453, 0.4447], ["In", 0.7668, 0.2659, 0.4432], ["In", 0.5068, 0.5099, 0.4376], ["In", 0.7363, 0.7328, 0.4353], ["As", 0.122, 0.3714, 0.4005], ["As", 0.3834, 0.1188, 0.3996], ["As", 0.1184, 0.8675, 0.3996], ["As", 0.3761, 0.6266, 0.3948], ["As", 0.6308, 0.3768, 0.3972], ["As", 0.8758, 0.1214, 0.4006], ["As", 0.6211, 0.881, 0.3966], ["As", 0.883, 0.6212, 0.3974], ["In", 0.9988, 0.2476, 0.3545], ["In", 0.2495, 0.9969, 0.3554], ["In", 0.9987, 0.7497, 0.3524], ["In", 0.2481, 0.496, 0.3541], ["In", 0.5004, 0.2524, 0.3542], ["In", 0.7506, 0.0002, 0.3532], ["In", 0.5008, 0.7546, 0.3523], ["In", 0.7526, 0.5001, 0.3533], ["As", 0.125, 0.125, 0.3093], ["As", 0.375, 0.375, 0.3093], ["As", 0.125, 0.625, 0.3093], ["As", 0.375, 0.875, 0.3093], ["As", 0.625, 0.125, 0.3093], ["As", 0.875, 0.375, 0.3093], ["As", 0.625, 0.625, 0.3093], ["As", 0.875, 0.875, 0.3093], ["In", 0.0, 0.0, 0.2651], ["In", 0.25, 0.25, 0.2651], ["In", 0.0, 0.5, 0.2651], ["In", 0.25, 0.75, 0.2651], ["In", 0.5, 0.0, 0.2651], ["In", 0.75, 0.25, 0.2651], ["In", 0.5, 0.5, 0.2651], ["In", 0.75, 0.75, 0.2651], ["As", 0.125, 0.375, 0.2209], ["As", 0.375, 0.125, 0.2209], ["As", 0.125, 0.875, 0.2209], ["As", 0.375, 0.625, 0.2209], ["As", 0.625, 0.375, 0.2209], ["As", 0.875, 0.125, 0.2209], ["As", 0.625, 0.875, 0.2209], ["As", 0.875, 0.625, 0.2209], ["In", 0.0, 0.25, 0.1768], ["In", 0.25, 0.0, 0.1768], ["In", 0.0, 0.75, 0.1768], ["In", 0.25, 0.5, 0.1768], ["In", 0.5, 0.25, 0.1768], ["In", 0.75, 0.0, 0.1768], ["In", 0.5, 0.75, 0.1768], ["In", 0.75, 0.5, 0.1768], ["As", 0.125, 0.125, 0.1326], ["As", 0.375, 0.375, 0.1326], ["As", 0.125, 0.625, 0.1326], ["As", 0.375, 0.875, 0.1326], ["As", 0.625, 0.125, 0.1326], ["As", 0.875, 0.375, 0.1326], ["As", 0.625, 0.625, 0.1326], ["As", 0.875, 0.875, 0.1326], ["In", 0.9967, 0.9984, 0.0869], ["In", 0.2607, 0.2404, 0.0914], ["In", 0.0063, 0.4952, 0.0898], ["In", 0.2479, 0.7499, 0.0889], ["In", 0.5016, 0.0045, 0.0886], ["In", 0.7457, 0.2531, 0.0879], ["In", 0.5084, 0.495, 0.0856], ["In", 0.7452, 0.7562, 0.0906], ["As", 0.1545, 0.3827, 0.0519], ["As", 0.3746, 0.1227, 0.0434], ["As", 0.1068, 0.8546, 0.0425], ["As", 0.3894, 0.642, 0.0456], ["As", 0.6211, 0.3608, 0.0359], ["As", 0.8781, 0.1347, 0.0429], ["As", 0.6443, 0.898, 0.0458], ["As", 0.8591, 0.6121, 0.0527], ["In", 0.0336, 0.2544, 0.0108], ["In", 0.2409, 0.9799, 0.0062], ["In", 0.9894, 0.702, 0.0042], ["In", 0.2684, 0.5138, 0.0044], ["In", 0.4461, 0.2735, 0.9908], ["In", 0.7323, 0.0443, 0.9956], ["In", 0.5079, 0.7829, 0.0064], ["In", 0.791, 0.4631, 0.0038], ["Si", 0.1147, 0.9182, 0.7069], ["Hf", 0.4998, 0.9128, 0.8579], ["O", 0.5527, 0.4854, 0.5787], ["Si", 0.8628, 0.2894, 0.6788], ["Hf", 0.6681, 0.1245, 0.9042], ["Si", 0.4469, 0.5453, 0.5995], ["O", 0.9988, 0.8604, 0.6977], ["Hf", 0.4402, 0.0055, 0.9414], ["O", 0.9753, 0.2316, 0.6925], ["Hf", 0.3787, 0.3838, 0.5091], ["Si", 0.2921, 0.7181, 0.8571], ["Hf", 0.6208, 0.5725, 0.5222], ["O", 0.3042, 0.3785, 0.7596], ["O", 0.242, 0.6505, 0.6538], ["O", 0.0995, 0.5787, 0.9938], ["O", 0.7476, 0.3987, 0.8716], ["O", 0.1575, 0.8771, 0.7488], ["O", 0.8072, 0.2467, 0.5121], ["Si", 0.8659, 0.5899, 0.9225], ["O", 0.5967, 0.2189, 0.7846], ["O", 0.2258, 0.7149, 0.8162], ["O", 0.6223, 0.725, 0.8811], ["Hf", 0.1346, 0.5704, 0.5275], ["Si", 0.729, 0.6953, 0.8545], ["Hf", 0.1669, 0.1582, 0.9372], ["O", 0.7861, 0.5896, 0.5279], ["Si", 0.7691, 0.364, 0.9156], ["O", 0.8173, 0.6449, 0.8841], ["Si", 0.7884, 0.9187, 0.4958], ["Si", 0.1317, 0.0112, 0.5297], ["O", 0.8873, 0.3002, 0.924], ["O", 0.7802, 0.3183, 0.7142], ["Hf", 0.7841, 0.7181, 0.5734], ["O", 0.2526, 0.4611, 0.6921], ["O", 0.866, 0.4138, 0.5793], ["O", 0.1656, 0.2512, 0.7223], ["Hf", 0.661, 0.4237, 0.7069], ["Hf", 0.3689, 0.5112, 0.9168], ["Si", 0.058, 0.1665, 0.7215], ["O", 0.1062, 0.1234, 0.5546], ["O", 0.0522, 0.1692, 0.8393], ["O", 0.993, 0.518, 0.508], ["O", 0.4919, 0.6399, 0.6286], ["O", 0.4589, 0.992, 0.4934], ["O", 0.4215, 0.3715, 0.8949], ["O", 0.5229, 0.3589, 0.7209], ["Hf", 0.1545, 0.2838, 0.5476], ["O", 0.1245, 0.3072, 0.9536], ["O", 0.0666, 0.0472, 0.4905], ["Si", 0.6644, 0.9152, 0.6246], ["Si", 0.7759, 0.9406, 0.8369], ["Si", 0.6404, 0.8769, 0.7087], ["O", 0.8852, 0.6721, 0.9578], ["O", 0.9002, 0.982, 0.8394], ["O", 0.6789, 0.2794, 0.9326], ["Si", 0.3565, 0.9114, 0.5057], ["O", 0.6783, 0.973, 0.8687], ["O", 0.0059, 0.3015, 0.5277], ["O", 0.3977, 0.9082, 0.9861], ["Hf", 0.251, 0.7531, 0.7622], ["Si", 0.7639, 0.1533, 0.6098], ["Si", 0.2598, 0.5989, 0.6973], ["O", 0.8206, 0.156, 0.8757], ["O", 0.762, 0.826, 0.7087], ["Si", 0.2213, 0.7846, 0.6396], ["Si", 0.5566, 0.7348, 0.9226], ["O", 0.4817, 0.2829, 0.5318], ["O", 0.2213, 0.9815, 0.9396], ["O", 0.4075, 0.7829, 0.8503], ["O", 0.3077, 0.5957, 0.8727], ["O", 0.3816, 0.3754, 0.4522], ["O", 0.8765, 0.4051, 0.6557], ["O", 0.8609, 0.4017, 0.4612], ["Si", 0.1651, 0.1094, 0.8479], ["Si", 0.0457, 0.5433, 0.7119], ["Si", 0.8928, 0.1674, 0.9154], ["O", 0.2042, 0.8628, 0.6769], ["O", 0.159, 0.5987, 0.4704], ["O", 0.9949, 0.1397, 0.7615], ["Si", 0.2312, 0.9251, 0.8958], ["O", 0.6187, 0.7392, 0.9636], ["Si", 0.0661, 0.7914, 0.5692], ["Hf", 0.4573, 0.7596, 0.5905], ["O", 0.2408, 0.1777, 0.8804], ["Hf", 0.8924, 0.7453, 0.6921], ["O", 0.48, 0.5097, 0.4982], ["O", 0.9473, 0.4025, 0.9917], ["O", 0.0875, 0.4421, 0.7393], ["O", 0.2384, 0.09, 0.8088], ["O", 0.0842, 0.5299, 0.5897], ["O", 0.6232, 0.9963, 0.7289], ["O", 0.6323, 0.6285, 0.4661], ["O", 0.8557, 0.8444, 0.4648], ["Si", 0.616, 0.5642, 0.7879], ["O", 0.6005, 0.8917, 0.6645], ["O", 0.5678, 0.8954, 0.5924], ["Hf", 0.0651, 0.4624, 0.9533], ["O", 0.1046, 0.0508, 0.7037], ["O", 0.2595, 0.9843, 0.5254], ["Hf", 0.4198, 0.2209, 0.8813], ["O", 0.5734, 0.4369, 0.8003], ["O", 0.8658, 0.1263, 0.5809], ["O", 0.9354, 0.608, 0.7216], ["O", 0.0611, 0.5053, 0.6661], ["O", 0.3281, 0.82, 0.6168], ["O", 0.7018, 0.6047, 0.8214], ["O", 0.5095, 0.8616, 0.9166], ["Hf", 0.9136, 0.1311, 0.8122], ["O", 0.255, 0.2544, 0.5021], ["O", 0.3869, 0.2407, 0.8241], ["O", 0.9456, 0.7384, 0.5663], ["O", 0.7538, 0.8647, 0.537], ["O", 0.6899, 0.2505, 0.5886], ["Hf", 0.4567, 0.3164, 0.7687], ["O", 0.9766, 0.5244, 0.9118], ["O", 0.3544, 0.9679, 0.8865], ["O", 0.1121, 0.7899, 0.6135], ["O", 0.5943, 0.0624, 0.9585], ["O", 0.7706, 0.5778, 0.6057], ["O", 0.8041, 0.2036, 0.6501], ["O", 0.7417, 0.0239, 0.8], ["O", 0.5209, 0.6577, 0.7883], ["O", 0.5712, 0.8748, 0.8031], ["O", 0.1688, 0.319, 0.604], ["O", 0.5109, 0.0743, 0.8922], ["O", 0.7795, 0.4863, 0.9394], ["O", 0.4049, 0.1565, 0.7579], ["O", 0.398, 0.4267, 0.9747], ["O", 0.1452, 0.6352, 0.7205], ["O", 0.9202, 0.6718, 0.6441], ["O", 0.5923, 0.2311, 0.8638], ["Hf", 0.6817, 0.3186, 0.8267], ["O", 0.8158, 0.2583, 0.8065], ["O", 0.6285, 0.1842, 0.4698], ["O", 0.3734, 0.1686, 0.9426], ["O", 0.3866, 0.8293, 0.7709], ["O", 0.5653, 0.7902, 0.7318], ["O", 0.4287, 0.8482, 0.539], ["O", 0.7582, 0.8254, 0.6173], ["O", 0.2239, 0.7944, 0.8896], ["O", 0.1518, 0.7231, 0.543], ["O", 0.6172, 0.0784, 0.5453], ["Hf", 0.9335, 0.5236, 0.6211], ["O", 0.0646, 0.9162, 0.5522], ["O", 0.6845, 0.408, 0.5309], ["O", 0.353, 0.4652, 0.6158], ["O", 0.6636, 0.9399, 0.4804], ["O", 0.8084, 0.0926, 0.9426], ["Hf", 0.5939, 0.0548, 0.7794], ["O", 0.3135, 0.8348, 0.4727], ["O", 0.2243, 0.5079, 0.9425], ["Hf", 0.5829, 0.93, 0.5337], ["O", 0.1465, 0.9896, 0.8679], ["Hf", 0.8559, 0.4233, 0.5209], ["O", 0.8591, 0.0293, 0.4985], ["Hf", 0.9298, 0.1489, 0.5307], ["Si", 0.5107, 0.7852, 0.7741], ["Si", 0.3623, 0.125, 0.8004], ["O", 0.393, 0.6233, 0.5657], ["Hf", 0.699, 0.4247, 0.5989], ["O", 0.6699, 0.5462, 0.7457], ["Hf", 0.1939, 0.4607, 0.6265], ["O", 0.1459, 0.1227, 0.9932], ["O", 0.4534, 0.0374, 0.8167], ["Si", 0.2027, 0.3765, 0.7304], ["O", 0.3449, 0.6525, 0.7256], ["O", 0.6132, 0.7073, 0.5555], ["Hf", 0.6335, 0.231, 0.5276], ["O", 0.7028, 0.041, 0.6211], ["O", 0.4675, 0.6378, 0.9266], ["O", 0.2357, 0.4402, 0.5366], ["O", 0.6434, 0.4303, 0.6516], ["O", 0.0164, 0.1268, 0.9203], ["O", 0.7735, 0.8068, 0.8345]]}, "structure_after_r2scan": {"lattice_angstrom": [[12.219, 0.0, 0.0], [0.0, 12.219, 0.0], [0.0, 0.0, 34.565]], "sites_fractional": [["In", 0.9722, 0.9718, 0.4443], ["In", 0.2621, 0.254, 0.4389], ["In", 0.0001, 0.5032, 0.4459], ["In", 0.2298, 0.7219, 0.4395], ["In", 0.5452, 0.0445, 0.4441], ["In", 0.7657, 0.2652, 0.4433], ["In", 0.5009, 0.5082, 0.4367], ["In", 0.7319, 0.7313, 0.4348], ["As", 0.118, 0.3713, 0.4005], ["As", 0.3805, 0.1174, 0.399], ["As", 0.1152, 0.8679, 0.4], ["As", 0.3713, 0.626, 0.3944], ["As", 0.6285, 0.3757, 0.3974], ["As", 0.8739, 0.1211, 0.4002], ["As", 0.6177, 0.8795, 0.3961], ["As", 0.8802, 0.6211, 0.3973], ["In", 0.9973, 0.2467, 0.3545], ["In", 0.2472, 0.9949, 0.3555], ["In", 0.9971, 0.749, 0.3527], ["In", 0.2455, 0.4935, 0.3542], ["In", 0.499, 0.2513, 0.3545], ["In", 0.749, 0.9983, 0.3534], ["In", 0.4984, 0.7522, 0.3523], ["In", 0.7508, 0.4986, 0.3536], ["As", 0.125, 0.125, 0.3093], ["As", 0.375, 0.375, 0.3093], ["As", 0.125, 0.625, 0.3093], ["As", 0.375, 0.875, 0.3093], ["As", 0.625, 0.125, 0.3093], ["As", 0.875, 0.375, 0.3093], ["As", 0.625, 0.625, 0.3093], ["As", 0.875, 0.875, 0.3093], ["In", 0.0, 0.0, 0.2651], ["In", 0.25, 0.25, 0.2651], ["In", 0.0, 0.5, 0.2651], ["In", 0.25, 0.75, 0.2651], ["In", 0.5, 0.0, 0.2651], ["In", 0.75, 0.25, 0.2651], ["In", 0.5, 0.5, 0.2651], ["In", 0.75, 0.75, 0.2651], ["As", 0.125, 0.375, 0.2209], ["As", 0.375, 0.125, 0.2209], ["As", 0.125, 0.875, 0.2209], ["As", 0.375, 0.625, 0.2209], ["As", 0.625, 0.375, 0.2209], ["As", 0.875, 0.125, 0.2209], ["As", 0.625, 0.875, 0.2209], ["As", 0.875, 0.625, 0.2209], ["In", 0.0, 0.25, 0.1768], ["In", 0.25, 0.0, 0.1768], ["In", 0.0, 0.75, 0.1768], ["In", 0.25, 0.5, 0.1768], ["In", 0.5, 0.25, 0.1768], ["In", 0.75, 0.0, 0.1768], ["In", 0.5, 0.75, 0.1768], ["In", 0.75, 0.5, 0.1768], ["As", 0.125, 0.125, 0.1326], ["As", 0.375, 0.375, 0.1326], ["As", 0.125, 0.625, 0.1326], ["As", 0.375, 0.875, 0.1326], ["As", 0.625, 0.125, 0.1326], ["As", 0.875, 0.375, 0.1326], ["As", 0.625, 0.625, 0.1326], ["As", 0.875, 0.875, 0.1326], ["In", 0.9969, 0.9983, 0.0864], ["In", 0.2605, 0.2407, 0.0903], ["In", 0.0053, 0.4959, 0.0894], ["In", 0.2489, 0.7487, 0.0881], ["In", 0.5019, 0.004, 0.088], ["In", 0.7466, 0.2516, 0.087], ["In", 0.5086, 0.4939, 0.0853], ["In", 0.7461, 0.7551, 0.0901], ["As", 0.1521, 0.3823, 0.0508], ["As", 0.3754, 0.1223, 0.042], ["As", 0.1056, 0.8528, 0.0417], ["As", 0.3888, 0.6387, 0.0443], ["As", 0.6206, 0.3596, 0.0351], ["As", 0.8769, 0.1318, 0.0413], ["As", 0.6441, 0.8963, 0.045], ["As", 0.8589, 0.6117, 0.0514], ["In", 0.0316, 0.2536, 0.0092], ["In", 0.2402, 0.9794, 0.0059], ["In", 0.988, 0.7011, 0.0019], ["In", 0.2668, 0.5104, 0.0028], ["In", 0.4479, 0.2699, 0.9888], ["In", 0.727, 0.0426, 0.9943], ["In", 0.5073, 0.7809, 0.0054], ["In", 0.7898, 0.4634, 0.0023], ["Si", 0.1082, 0.9158, 0.7072], ["Hf", 0.4954, 0.9073, 0.8566], ["O", 0.5453, 0.4872, 0.5774], ["Si", 0.8574, 0.2874, 0.6776], ["Hf", 0.6647, 0.1171, 0.9026], ["Si", 0.4397, 0.5472, 0.5983], ["O", 0.9927, 0.8573, 0.6978], ["Hf", 0.4345, 0.0008, 0.9399], ["O", 0.9696, 0.2302, 0.6918], ["Hf", 0.3719, 0.3837, 0.5081], ["Si", 0.2878, 0.713, 0.8565], ["Hf", 0.6133, 0.5728, 0.5209], ["O", 0.2985, 0.3765, 0.7586], ["O", 0.2363, 0.6504, 0.6537], ["O", 0.0983, 0.5783, 0.9921], ["O", 0.7428, 0.3918, 0.8705], ["O", 0.15, 0.8749, 0.7492], ["O", 0.8022, 0.2475, 0.5102], ["Si", 0.8624, 0.5824, 0.9206], ["O", 0.5911, 0.2157, 0.7832], ["O", 0.2206, 0.71, 0.8157], ["O", 0.6191, 0.7221, 0.8798], ["Hf", 0.1287, 0.5714, 0.5281], ["Si", 0.7245, 0.6897, 0.853], ["Hf", 0.1658, 0.1569, 0.9364], ["O", 0.7789, 0.5912, 0.5262], ["Si", 0.7635, 0.3573, 0.9146], ["O", 0.8127, 0.6379, 0.8824], ["Si", 0.7813, 0.9186, 0.4946], ["Si", 0.1244, 0.0111, 0.53], ["O", 0.8807, 0.2931, 0.9233], ["O", 0.7714, 0.3117, 0.7125], ["Hf", 0.7767, 0.7182, 0.5721], ["O", 0.2458, 0.459, 0.6913], ["O", 0.8605, 0.4145, 0.5785], ["O", 0.1592, 0.249, 0.7216], ["Hf", 0.6536, 0.4182, 0.7053], ["Hf", 0.3689, 0.5067, 0.9157], ["Si", 0.0516, 0.1643, 0.7208], ["O", 0.1016, 0.1242, 0.5542], ["O", 0.0477, 0.1643, 0.8384], ["O", 0.9871, 0.5202, 0.5086], ["O", 0.4852, 0.6415, 0.6274], ["O", 0.4524, 0.9928, 0.4925], ["O", 0.4198, 0.3677, 0.8927], ["O", 0.5165, 0.352, 0.7194], ["Hf", 0.1484, 0.2839, 0.5467], ["O", 0.1221, 0.3055, 0.9518], ["O", 0.0556, 0.0466, 0.4912], ["Si", 0.6571, 0.9165, 0.6231], ["Si", 0.772, 0.9346, 0.835], ["Si", 0.6325, 0.8746, 0.707], ["O", 0.8818, 0.6635, 0.9562], ["O", 0.8966, 0.9751, 0.8368], ["O", 0.6723, 0.2734, 0.9313], ["Si", 0.3501, 0.9116, 0.5044], ["O", 0.6754, 0.9668, 0.8672], ["O", 0.0006, 0.3012, 0.5262], ["O", 0.3964, 0.9057, 0.9853], ["Hf", 0.2436, 0.7499, 0.762], ["Si", 0.7594, 0.1527, 0.6076], ["Si", 0.2535, 0.5968, 0.697], ["O", 0.8197, 0.1481, 0.8744], ["O", 0.754, 0.8237, 0.7073], ["Si", 0.2153, 0.7836, 0.6399], ["Si", 0.5545, 0.7316, 0.9217], ["O", 0.4767, 0.2836, 0.5299], ["O", 0.2205, 0.9771, 0.9388], ["O", 0.4031, 0.7774, 0.8493], ["O", 0.3049, 0.5904, 0.8719], ["O", 0.3765, 0.3754, 0.451], ["O", 0.8704, 0.4053, 0.6558], ["O", 0.8593, 0.403, 0.4604], ["Si", 0.1607, 0.1046, 0.847], ["Si", 0.039, 0.5412, 0.7117], ["Si", 0.8899, 0.1608, 0.9146], ["O", 0.1985, 0.8606, 0.6775], ["O", 0.1513, 0.5985, 0.4701], ["O", 0.9887, 0.1374, 0.7608], ["Si", 0.2272, 0.9204, 0.895], ["O", 0.618, 0.7368, 0.9623], ["Si", 0.0598, 0.7915, 0.5696], ["Hf", 0.4502, 0.7617, 0.5899], ["O", 0.2373, 0.1727, 0.879], ["Hf", 0.8859, 0.7426, 0.6929], ["O", 0.4722, 0.5102, 0.4972], ["O", 0.9453, 0.4018, 0.99], ["O", 0.0818, 0.44, 0.7388], ["O", 0.2336, 0.0852, 0.8078], ["O", 0.0786, 0.5306, 0.5895], ["O", 0.6172, 0.9936, 0.7275], ["O", 0.6255, 0.6267, 0.4644], ["O", 0.8499, 0.844, 0.4638], ["Si", 0.6091, 0.5597, 0.7864], ["O", 0.5929, 0.8916, 0.6629], ["O", 0.5599, 0.8977, 0.5911], ["Hf", 0.0636, 0.4615, 0.952], ["O", 0.0979, 0.0483, 0.7031], ["O", 0.2509, 0.9829, 0.5233], ["Hf", 0.4172, 0.2165, 0.8798], ["O", 0.5652, 0.4335, 0.7991], ["O", 0.8593, 0.1235, 0.5782], ["O", 0.9285, 0.6045, 0.7219], ["O", 0.0542, 0.5053, 0.6657], ["O", 0.3212, 0.8205, 0.6165], ["O", 0.6949, 0.5994, 0.82], ["O", 0.506, 0.8576, 0.9156], ["Hf", 0.9087, 0.1271, 0.8116], ["O", 0.2492, 0.2543, 0.5011], ["O", 0.3825, 0.2358, 0.8228], ["O", 0.9395, 0.7376, 0.5666], ["O", 0.7482, 0.8649, 0.5358], ["O", 0.6851, 0.2499, 0.5867], ["Hf", 0.4506, 0.3125, 0.7675], ["O", 0.9735, 0.5176, 0.91], ["O", 0.3501, 0.9626, 0.885], ["O", 0.1056, 0.7889, 0.6139], ["O", 0.5898, 0.0587, 0.9569], ["O", 0.7641, 0.577, 0.6041], ["O", 0.8032, 0.2033, 0.6473], ["O", 0.7357, 0.0186, 0.7987], ["O", 0.5147, 0.6537, 0.786], ["O", 0.5655, 0.8701, 0.8012], ["O", 0.1628, 0.3194, 0.6031], ["O", 0.5072, 0.0679, 0.8907], ["O", 0.7749, 0.4803, 0.9377], ["O", 0.3986, 0.1527, 0.7564], ["O", 0.3969, 0.4223, 0.9731], ["O", 0.1384, 0.6333, 0.7199], ["O", 0.9097, 0.6705, 0.6447], ["O", 0.5898, 0.2241, 0.8621], ["Hf", 0.6763, 0.3148, 0.8251], ["O", 0.8098, 0.2532, 0.8055], ["O", 0.6243, 0.1836, 0.4685], ["O", 0.3701, 0.1657, 0.9409], ["O", 0.3795, 0.8259, 0.7699], ["O", 0.556, 0.7882, 0.7296], ["O", 0.4202, 0.8485, 0.5381], ["O", 0.7499, 0.8263, 0.6153], ["O", 0.2199, 0.7895, 0.8891], ["O", 0.1455, 0.7248, 0.5429], ["O", 0.6123, 0.0779, 0.5433], ["Hf", 0.9266, 0.5234, 0.6208], ["O", 0.0581, 0.9167, 0.5529], ["O", 0.6786, 0.4087, 0.5296], ["O", 0.346, 0.467, 0.6147], ["O", 0.6562, 0.9366, 0.4789], ["O", 0.8046, 0.0861, 0.9414], ["Hf", 0.5886, 0.0515, 0.778], ["O", 0.3114, 0.8359, 0.4704], ["O", 0.2235, 0.5048, 0.941], ["Hf", 0.5756, 0.9301, 0.5324], ["O", 0.1422, 0.9846, 0.8671], ["Hf", 0.8506, 0.4249, 0.5202], ["O", 0.8492, 0.031, 0.4961], ["Hf", 0.9246, 0.1483, 0.5284], ["Si", 0.5036, 0.7815, 0.7723], ["Si", 0.3573, 0.1205, 0.7991], ["O", 0.3856, 0.6254, 0.5646], ["Hf", 0.6915, 0.4248, 0.5973], ["O", 0.6642, 0.5404, 0.7444], ["Hf", 0.1876, 0.4594, 0.6264], ["O", 0.1462, 0.1218, 0.9921], ["O", 0.4489, 0.0331, 0.8152], ["Si", 0.1964, 0.374, 0.7297], ["O", 0.338, 0.6483, 0.7259], ["O", 0.6059, 0.7088, 0.5539], ["Hf", 0.6275, 0.2309, 0.5261], ["O", 0.6965, 0.0419, 0.6199], ["O", 0.4656, 0.6345, 0.9257], ["O", 0.2288, 0.4401, 0.5356], ["O", 0.6364, 0.4281, 0.6501], ["O", 0.0144, 0.1231, 0.92], ["O", 0.7689, 0.8006, 0.8324]]}, "definitions": "The barrier for holes is the channel's valence edge less the insulator's, and that for electrons is the insulator's conduction edge less the channel's. By our own rule, the glass's valence edge passes over one filled level for every 20 anions, which in oxides usually puts it 0.2 to 0.7 eV under the highest, and with nitrogen can put it further. Its conduction edge passes over up to as many empty levels that are spread over fewer than ten atoms.", "run_times": ["r²SCAN and HSE06 on the channel's crystal in our DFT code (8 atoms): 52 s on 16 vCPUs (AMD EPYC).", "melt, quench and vibrations of the glass with PET-MAD, 6 runs (108 atoms): 848 to 2,033 s each on 4 vCPUs (AMD EPYC, Intel Xeon).", "r²SCAN relaxation of the glass in our DFT code, 6 runs (108 atoms): 125 to 521 s each on 16 vCPUs (AMD EPYC, Intel Xeon).", "levels of the glass in our DFT code, once with HSE06 and twice with dielectric-dependent PBE0, 6 runs (108 atoms): 339 to 556 s each on 16 vCPUs (AMD EPYC).", "melt and quench of the insulator on the channel with PET-MAD, 10 runs (262 atoms): 692 to 3,668 s each on 16 vCPUs (AMD EPYC, Intel Xeon).", "r²SCAN relaxation of the stack in our DFT code, 10 runs (262 atoms): 321 to 1,070 s each on 16 vCPUs (AMD EPYC, Intel Xeon)."]}